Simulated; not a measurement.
{"formula": "K3Ta3O6(BO3)2", "space_group": "P-62m", "property": "Pockels effect", "method": {"name": "r²SCAN perturbation theory for χ⁽²⁾, the Raman tensors, the Born charges and the vibrations at Γ, in a clamped cell at 0 K and at low optical frequency", "program": "The DFT code, with our own scripts for combining those by Veithen, Gonze and Ghosez's formula", "known_error": "In our tests on ten bulk crystals with gaps over 1.5 eV in r²SCAN, a main entry was typically 16% from the measured one and 0.6 to 1.3 times it, but three or four times off against films of AlN and GaN, and other entries were rougher."}, "notes": ["r is in Voigt's notation, with x along a and z along c. Symmetry gives the entries that aren't listed, and all change sign in the inverted crystal.", "Each largest value is over all polarisations of the light and directions of the field. The field's sense, which isn't given, is the one that makes r positive, and its parts' signs follow that.", "A field E changes the refractive index n by −n³rE/2.", "The values leave out spin–orbit coupling.", "The remaining notes are on the crystal's structure and ground state.", "In a wide-gap oxide of Ti, V, Nb, Ta, Mo or W, the gap in r²SCAN is typically 0 to 15% below the measured edge of absorption, by our tests."], "structure": {"cell": {"a": 8.804, "c": 3.904}, "sites": [["K", "3f", 0.4045, 0, 0], ["Ta", "3g", 0.7537, 0, 0.5], ["B", "2d", "1/3", "2/3", 0.5], ["O", "3f", 0.7367, 0, 0], ["O", "3g", 0.1802, 0, 0.5], ["O", "6k", 0.1879, 0.6846, 0.5]], "relaxed_in": "r²SCAN", "starting_structure": "a measured one from the Crystallography Open Database"}, "values": {"largest_r_pm_per_V": 0.87, "largest_n3r_pm_per_V": 6.43, "largest_n3r_over_the_permittivity_along_the_field_pm_per_V": 0.32, "of_the_largest_r": {"light_polarised": "along a", "field": "along a", "electrons_part_pm_per_V": 0.24, "ions_part_pm_per_V": 0.62, "clamped_permittivity_along_the_field": 20.3, "vibrations_that_give_most": [{"frequency_cm-1": 297, "part_pm_per_V": 0.67, "kinetic_energy": "76% on O and 20% on Ta"}, {"frequency_cm-1": 1241, "part_pm_per_V": 0.35, "kinetic_energy": "74% on B and 26% on O"}, {"frequency_cm-1": 150, "part_pm_per_V": -0.24, "kinetic_energy": "62% on K, 22% on O and 16% on Ta"}]}, "r_pm_per_V": {"r11": -0.87}, "electrons_parts_pm_per_V": {"r11": -0.24}, "ions_parts_pm_per_V": {"r11": -0.62}, "refractive_indices_for_light_polarised": {"across c": 1.95, "along c": 2.006}}, "ground_state": {"method": "r²SCAN", "program": "dft", "energy_above_hull_meV_per_atom": 0, "magnetic_order": "none"}, "notes_on_the_results": {"notes": ["The electrons' response keeps r²SCAN's own gap, which is about 3.2 eV on its k-mesh, though a mesh can miss the band edges. The cell is clamped, as above its acoustic resonances, so the part that a piezoelectric strain adds is left out.", "The product n³r is largest for about the same light and field as r.", "The ratio of n³r to the clamped permittivity along the field is largest for about the same light and field as r."]}, "run_times": {"this_property": ["r²SCAN DFPT Raman tensors and χ⁽²⁾ with their ground state (20 atoms, 16 k-points, 54-point k-mesh for the density and further k-points of its own for the field's response): 8 s on one H100 GPU.", "r²SCAN DFPT Γ-point phonons, permittivity and Born charges with their ground state (20 atoms, 54 k-points, further k-points of its own for the field's response): 1.9 min on 4 vCPUs (Intel Xeon 6975P-C).", "Together these used 7.6 vCPU-minutes and 8 s of an H100."]}}